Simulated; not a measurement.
{"formula": "Ba2BiInSe5", "space_group": "Cmc2_1", "property": "relaxed structure and ground state", "method": {"name": "PBEsol", "program": "dft", "in_general": "The crystal is relaxed with density functional theory in a plane-wave PAW code, using PBEsol, a GGA functional, with spin. DFT starts from a learned potential's guess (PET-MAD or PET-OMat) where that lies near the starting structure, and from the starting structure too where the guess goes far. A few collinear magnetic orders are tried wherever a moment survives, and the relaxation keeps the starting symmetry unless such an order lowers it. All this is at 0 K, for perfectly ordered crystals, without zero-point energy, spin–orbit coupling, a Hubbard U or long-range dispersion forces.", "caveats": ["Spin–orbit coupling, which is left out, may narrow or close this gap. In our tests on 266 insulators with bismuth, pooled over methods from PBE and r²SCAN to hybrids and G₀W₀, it took 0.45 eV off the gap in the median, and up to 1.7."]}, "values": {"volume_Å3_per_atom": 29.57, "density_g_per_cm3": 6.2, "formation_energy_eV_per_atom": -1.233, "band_gap_eV": 0.99, "least_direct_gap_eV": 1.19, "magnetic_order": "none"}, "structure": {"cell": {"a": 4.299, "b": 18.948, "c": 13.069}, "sites": [["Ba", "4a", 0, 0.1134, 0], ["Ba", "4a", 0, 0.1288, 0.3728], ["Bi", "4a", 0, 0.2161, 0.6632], ["In", "4a", 0, 0.4421, 0.2425], ["Se", "4a", 0, 0.0469, 0.6276], ["Se", "4a", 0, 0.2842, 0.0157], ["Se", "4a", 0, 0.3119, 0.3213], ["Se", "4a", 0, 0.3601, 0.6842], ["Se", "4a", 0, 0.4954, 0.9154]], "relaxed_in": "PBEsol", "starting_structure": "a measured one from the Crystallography Open Database", "before_relaxation": {"space_group": "Cmc2_1", "cell": {"a": 4.328, "b": 19.117, "c": 13.181}, "sites": [["Ba", "4a", 0, 0.1128, 0], ["Ba", "4a", 0, 0.1284, 0.3758], ["Bi", "4a", 0, 0.218, 0.6638], ["In", "4a", 0, 0.4408, 0.2426], ["Se", "4a", 0, 0.0444, 0.6325], ["Se", "4a", 0, 0.2837, 0.0185], ["Se", "4a", 0, 0.3123, 0.321], ["Se", "4a", 0, 0.3587, 0.6855], ["Se", "4a", 0, 0.4965, 0.9127]]}}, "measured": ["Measured at an unlisted temperature: a = 4.328 Å, b = 19.117 Å and c = 13.181 Å (Lin et al., Journal of Materials Chemistry, 2012; COD 7215114). The relaxed volume is 2.4% smaller. In the measured cell, the relaxed fractional coordinates put every atom within 0.07 Å of its measured place."], "notes_on_the_results": {"notes": ["Relaxed Ba₂BiInSe₅: space group Cmc2_1, 18 atoms in the primitive cell, 29.57 Å³ per atom, 6.20 g/cm³", "Neighbours: Ba1 and Ba2 have 8 Se at 3.24 to 3.67 Å. Bi has 6 Se at 2.74 to 3.24 Å [BiSe₆ octahedron, uneven bonds, angles 84 to 96°]. In has 4 Se (1 at 2.55, 2 at 2.63 and 1 at 2.67 Å) [InSe₄ tetrahedron, angles 95 to 118°]. Se1 has 2 In at 2.63 Å (110° apart), 1 Bi at 3.24 Å and 2 Ba at 3.46 and 3.67 Å. Se2 has 2 Bi at 2.89 Å (96° apart) and 3 Ba (1 at 3.24 and 2 at 3.29 Å). Se3 has 1 In at 2.67 Å, 2 Bi at 3.03 Å and 3 Ba (2 at 3.47 and 1 at 3.53 Å). Se4 has 1 Bi at 2.74 Å and 4 Ba (2 at 3.27 and 2 at 3.28 Å). Se5 has 1 In at 2.55 Å and 4 Ba (2 at 3.24 and 2 at 3.29 Å). The shortest Bi–In distance is 3.83 Å.", "Formation energy: −1.233 eV per atom, from bcc Ba (space group Im-3m), rhombohedral Bi (space group R-3m), tetragonal In (space group I4/mmm) and trigonal Se (space group P3_121).", "Magnetism: no moments survive from a start with parallel spins.", "Band gap (PBEsol): 0.99 eV, indirect, from a point near k = (0.27, 1, 0) to Γ. The least direct gap is 1.19 eV, at Γ. Spin–orbit coupling, which is left out, may narrow or close this gap. In our tests on 266 insulators with bismuth, pooled over methods from PBE and r²SCAN to hybrids and G₀W₀, it took 0.45 eV off the gap in the median, and up to 1.7. Here k is in the reciprocal axes of the conventional cell."]}, "run_times": {"this_calculation": ["PBEsol single point, 2 runs (18 atoms): 47 s (20 k-points, spin-polarised) and 71 s (80 k-points) on 4 vCPUs.", "PBEsol relaxation (18 atoms, 20 k-points, 8 steps): 85 s on 4 vCPUs (Intel Xeon).", "PBEsol single point with band energies (18 atoms, 20 k-points, bands at 49 k-points): 23 s on 16 vCPUs (AMD EPYC).", "PBEsol single point with band energies, 2 runs (18 atoms, 20 k-points): 31 s (bands at 10 k-points) and 46 s (bands at 6 k-points) on 4 vCPUs (Intel Xeon).", "Together these used 25 vCPU-minutes."]}}